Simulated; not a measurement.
{"fragment": "ZrCp2", "formula": "ZrC10H10", "abbreviations": {"Cp": "cyclopentadienyl, C5H5"}, "face": "D0₂₃-ZrAl₃(110)", "about": "Part of a network of reactions for the thermal atomic layer deposition of ZrAl3 on itself. The slab was cut from the crystal at rev-vdW-DF2's lattice (a = 4.007, c = 17.296 Å), and is 8.6 Å thick, with its lowest 57% of atoms held and Al outermost. In rev-vdW-DF2 it had the lowest surface energy of 26 endings of 5 low-index faces that aren't polar, each in its smallest cell, at chemical potentials midway between those of the film's equilibria with its two neighbouring solids. In rev-vdW-DF2's tests of this slab with Cl, CO and an adatom, a finer k-mesh than the energies' moved an energy of adsorption by up to 0.03 eV (1.9%), a wider cell (where the site was the same) by 0.01 eV (0.7%), and more held layers by 0.05 eV (3.6%), where the percentages are of those energies' mean size. The film is taken to be this form of the crystal, though it may grow in another, or be amorphous.", "method": "Plane-wave PAW DFT. rev-vdW-DF2 made the structures and vibrations, from starts that learned potentials proposed, and r²SCAN+rVV10, optB88-vdW and RPBE are single points on those structures. optB88-vdW is close kin to rev-vdW-DF2, so their agreement shows little, and RPBE has no dispersion, so it binds large fragments too weakly. A star marks what is adsorbed. Each fragment is alone in its cell on a clean face, where a film that grows is crowded and rough. Energies are electronic, with no zero-point energy unless they say so. The slab is Al110Zr30, with its lowest 80 atoms held, in a cell of 2.45 nm² by 27.5 Å, with a dipole correction. Its k-mesh is 2×2 shifted for structures and 2×2 shifted for energies, which are extrapolated from a Gaussian smearing of 0.2 eV. Each energy had a search for lower electronic states. rev-vdW-DF2's also tested for a magnet, and the other methods have spin only where it found one. Free molecules and solids were relaxed in rev-vdW-DF2 too, in cells and meshes of their own, and each method has one cutoff for them and the slab. Atoms count as bonded within 1.22 times the sum of their covalent radii plus 0.1 Å, and hollows of different stacking aren't told apart. Wavenumbers are with the slab held still, so by the reduced mass the stretch of a bond to one of its atoms is too low, by up to about half where that atom is much the lighter.", "search": "The learned potential PET-MAD relaxed 112 starts, which were made by docking it at random sites. It then tried 96 changes to the lowest. Another learned potential relaxed 144 more starts. DFT relaxed 4 of the proposed structures.", "known_errors": ["Against 9 binding energies of H, O and small molecules on Ru, Rh and Ir, derived from measurements, the mean absolute error was 0.33 eV (29% of the mean size) in rev-vdW-DF2, 0.49 (43%) in r²SCAN+rVV10, 0.33 (29%) in optB88-vdW and 0.29 (25%) in RPBE. In rev-vdW-DF2, all of them were too strong. RPBE's error is mostly that of NH₃ and two alkanes, which it binds too weakly or not at all. In rev-vdW-DF2, 7 differences between them of over 0.2 eV (0.61 on average) were 25% off, and 100% had the right sign. So rev-vdW-DF2 missed our pass mark (0.2 eV and 25%, with differences under 50% off and 85% right in sign). Trends between faces are barely tested. No measured case had a halogen, a precursor or a large ligand, or was on Mo or a compound.", "In all 26 whole reactions that were checked against tabulated enthalpies (of metal halides, carbonyls and RuO₄), all four methods put the way from the gaseous precursor to the film too far uphill, by a mean 1.6 to 1.9 eV a molecule (47% to 57% of the mean size). Their spread doesn't show this error, and how it's shared among the steps is unknown.", "A random 75 early fragments were searched again, about three times as hard and from another seed. In rev-vdW-DF2 that found a state over 0.1 eV lower (3% of a mean formation energy) in 6 of them, by at most 0.8 eV. The larger ones among them had had about 50 to 65 starts on PET-MAD, where later ones have 112."], "first_starts_that_became_something_else_on_PET-MAD": {"ZrH(cyclo[CCHCHCHCH])(Cp)*": 2}, "formation_energy_eV": {"reaction": "Zr(solid) + 10 CH4(g) → ZrCp2* + 15 H2(g)", "rev-vdW-DF2": 8.76, "r²SCAN+rVV10": 9.96, "optB88-vdW": 8.71, "RPBE": 11.34, "range": "2.63 eV, 27% of their mean size (1.25 eV without RPBE)", "signs": "agree"}, "in_rev-vdW-DF2": {"bonded": "Zr to 5 Al; C to 1 Al", "bonds_to_the_slab_Å": {"Zr1–Al(s)": [2.86, 2.89, 2.93, 2.98, 3.1], "C14–Al(s)": [2.29]}, "own_bonds_Å": {"Zr1–C2": 2.5, "Zr1–C4": 2.53, "C2–C4": 1.42, "Zr1–C6": 2.56, "C4–C6": 1.41, "Zr1–C8": 2.54, "C6–C8": 1.42, "Zr1–C10": 2.5, "C2–C10": 1.42, "C8–C10": 1.43, "C12–C14": 1.43, "C14–C16": 1.43, "Zr1–C18": 2.85, "C16–C18": 1.39, "Zr1–C20": 2.77, "C12–C20": 1.42, "C18–C20": 1.44}, "bader_charge_e": -0.05, "bader_charges_e": {"Zr1": 1.25, "C2": -0.15, "C4": -0.15, "C6": -0.14, "C8": -0.2, "C10": -0.16, "C12": -0.13, "C14": -0.34, "C16": -0.05, "C18": -0.13, "C20": -0.29}, "work_function_eV": {"clean": 4.21, "with_it": 3.94}, "largest_move_of_a_slab_atom_Å": 0.33, "wavenumbers_cm-1": "49 69 72 79 99 112 116 132 137 164 177 215 288 289 297 558 568 588 591 651 682 741 757 771 800 807 817 819 825 826 844 876 878 982 993 1002 1011 1047 1048 1057 1061 1107 1110 1240 1245 1338 1340 1347 1360 1400 1413 1421 1422 3056 3066 3083 3096 3111 3126 3127 3138 3143 3152", "poses_and_their_eV_above_it_on_the_structures_mesh": [["Zr to 5 Al; C to 1 Al", 0.0], ["Zr to 5 Al; C to 1 Al", 0.03], ["Zr to 4 Al and 1 Zr; C to 1 Al (×2)", 0.38]], "structure_Å": "Zr1 0.00 0.00 1.41; C2 0.26 -0.13 3.89; H3 -0.17 0.67 4.50; C4 1.59 -0.16 3.38; H5 2.35 0.61 3.51; C6 1.75 -1.37 2.67; H7 2.66 -1.69 2.16; C8 0.53 -2.10 2.74; H9 0.38 -3.13 2.43; C10 -0.40 -1.32 3.50; H11 -1.41 -1.63 3.77; C12 -0.77 3.91 2.07; H13 -0.03 4.70 1.97; C14 -2.19 4.09 2.08; H15 -2.68 5.06 2.16; C16 -2.78 2.83 2.40; H17 -3.85 2.63 2.48; C18 -1.76 1.90 2.59; H19 -1.94 0.87 2.91; C20 -0.50 2.55 2.37; H21 0.49 2.22 2.70; Al(s) 0.00 0.00 -1.46; Al(s) 0.06 -2.55 -0.04; Al(s) -2.35 -1.09 0.12; Al(s) 2.29 1.08 -0.16; Al(s) -0.08 2.63 -0.23; Al(s) -2.51 4.05 -0.19"}, "run_times": ["a search for a fragment's poses with the learned potential PET-MAD (161 atoms): 1,315 s on 16 vCPUs (Intel Xeon).", "relaxations with a learned potential, and not DFT (161 atoms): 38 s on one shared H100.", "rev-vdW-DF2 relaxation of a slab, 5 runs (140 to 161 atoms): 65 to 2,030 s each on 16 vCPUs (AMD EPYC, Intel Xeon).", "rev-vdW-DF2 single point on a slab, with a search for lower electronic states, 3 runs (140 to 161 atoms): 54 to 889 s each on 16 vCPUs (AMD EPYC, Intel Xeon).", "r²SCAN+rVV10 single point on a slab, with a search for lower electronic states, 2 runs (140 to 161 atoms): 221 to 318 s each on 16 vCPUs (AMD EPYC, Intel Xeon).", "optB88-vdW single point on a slab, with a search for lower electronic states, 2 runs (140 to 161 atoms): 67 to 87 s each on 16 vCPUs (AMD EPYC, Intel Xeon).", "RPBE single point on a slab, with a search for lower electronic states, 2 runs (140 to 161 atoms): 33 to 82 s each on 16 vCPUs (AMD EPYC).", "rev-vdW-DF2 force constants of an adsorbate by finite differences in the DFT code, 4 runs (161 atoms): 1,334 to 1,641 s each on 16 vCPUs (AMD EPYC, Intel Xeon)."]}